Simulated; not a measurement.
{"formula": "MoS2", "space_group": "P6_3/mmc", "property": "point defect", "of": {"defect": "N on S's site"}, "method": {"name": "HSE06 supercell at one k-point, with the atoms relaxed from where r²SCAN+rVV10 left them after a search in PBEsol, and corrected for its size, with r²SCAN+rVV10's changes of energy in a larger supercell of 114 atoms", "program": "VASP 6.6.1, with our DFT code for the band gap and the permittivities, and pydefect 0.10.1 for the correction", "known_error": "Only two deep acceptors' levels were checked, which were 0.06 and 0.13 eV deeper than measured; those tests had no larger supercell and no relaxation in the hybrid."}, "notes": ["Charges from +1 to −1 were calculated, in a supercell of 54 atoms whose images lie 9.5 Å apart. There, at one mean-value k-point, away from Γ, VASP relaxed eight defect structures with PBEsol, and then, with r²SCAN+rVV10, the best at each charge that the defect held. A relaxation stops, often at its first step in the second functional, once it is predicted to gain under 4 meV more in the first or 8 meV in the second, and that gain is counted. One that runs out of steps may have up to 50 meV left. The size correction (after Kumagai and Oba) uses a static permittivity of 5.8 to 14.8 by axis.", "Only the nearest neighbours are listed, so longer bonds may be left out."], "caution": "Some of these results are doubtful; see the notes after them.", "values": {"host_band_gap_eV": 1.44, "stable_charges": [0, -1], "transition_levels": [{"charges": "0/-1", "above_valence_band_eV": null, "below_conduction_band_eV": null}]}, "structure": {"cell": {"a": 3.173, "c": 12.435}, "sites": [["Mo", "2c", "1/3", "2/3", 0.25], ["S", "4f", "1/3", "2/3", 0.6249]], "relaxed_in": "r²SCAN+rVV10", "starting_structure": "a measured one from the Crystallography Open Database"}, "ground_state": {"method": "r²SCAN+rVV10", "program": "our DFT code", "energy_above_hull_meV_per_atom": 0, "magnetic_order": "none"}, "notes_on_the_results": {"notes": ["VASP then relaxed the perfect cell and two of the defect's structures in HSE06, on the same lattice but without dispersion forces. The perfect cell's atoms moved by up to 0.02 Å, which gained 0.18 eV, and the defect's structures were given the same moves beforehand. The valence-band top is the perfect cell's highest level, moved by r²SCAN's step from its k-point to the true top. The gap of 1.44 eV is HSE06's by our DFT code on r²SCAN's structure, less the 0.03 eV by which relaxing narrowed it at the cell's k-point.", "A carrier is widely spread in the hybrid. In so small a cell its exchange with itself and the size correction then make its level too deep, so that isn't settled. In our tests such acceptors came out 0.15 to 0.35 eV deeper than measured.", "With r²SCAN+rVV10, VASP also relaxed the states that are stable or nearly so in a larger supercell, of 114 atoms whose images lie 13.8 Å apart, and corrected them likewise. That changed their energies by +0.04 eV at 0 and −0.08 eV at −1. HSE06 wasn't run in that cell, and its energies at those charges are given the same changes. A still larger cell might move a level by up to as much again, either way.", "As the Fermi level rises through the gap, the defect's charge goes from 0 to −1. (0/−1) isn't settled, and came out 0.39 eV above the valence-band top and 1.05 eV below the conduction-band bottom. No positive state was found to be stable in the gap.", "Counting from the valence-band top, the study from r²SCAN+rVV10's energies, in HSE06's gap of 1.47 eV on r²SCAN's structure, has (0/−1) at 0.14 eV.", "At a charge of −1, it has 3 Mo at 2.01 Å, where S had 3 Mo at 2.39 Å, and lies 0.5 Å off the site. At a charge of 0, with one unpaired electron and 66% of the atoms' spin on one N and three Mo, it has 3 Mo at 2.00 Å, where S had 3 Mo at 2.39 Å, and lies 0.5 Å off the site.", "The defect's own relaxation in HSE06 gained 0.00 eV at 0 and 0.00 eV at −1. At a charge of 0 a carrier has a wide orbital, which in so small a cell gains up to 0.13 eV too much by exchange with itself, so it may be bound that much less.", "The following capture's numbers are only for information, and aren't settled, since its level isn't. At a charge of 0 the defect can capture an electron from the conduction-band bottom, which frees 1.05 eV. The atoms then move, by 0.4 amu^½ Å in mass-weighted distance, and give 0.04 eV to phonons, so the emission peaks at 1.01 eV. They relax too little within the cell for the phonons' energy to be told from noise, but by a classical estimate the band is 0.10 eV wide at half its height at 300 K. As it came, that energy is 54 meV, for a Huang–Rhys factor of 0.7, which is only for information. The two states' parabolas cross 6.9 eV up, which is the classical barrier to capture without light. Any error in HSE06's gap passes into these energies.", "The remaining notes are on the crystal's structure and ground state.", "At its size, the gap in r²SCAN+rVV10 is typically 20 to 40% too narrow, by our tests, and can be under half the real one."]}, "run_times": {"this_property": ["Our DFT code, r²SCAN single point, 2 runs (6 atoms): 4 s (98 k-points) and 9 s (432 k-points) on 4 vCPUs (Intel Xeon).", "Our DFT code, r²SCAN single point with band energies, 4 runs (6 atoms): from 7 s (98 k-points, bands at 8 k-points) to 11 s (98 k-points, bands at 79 k-points) on 4 vCPUs (Intel Xeon), summing to 34 s.", "Our DFT code, HSE06 single point with band energies (6 atoms, 243 k-points, bands at 4 k-points): 47 s on 16 vCPUs (Intel Xeon).", "Our DFT code, r²SCAN DFPT Γ-point phonons, permittivity and Born charges with their ground state (6 atoms, 243 k-points, 243-point k-mesh for the density and further k-points of its own for the field's response): 12 s on 16 vCPUs (Intel Xeon).", "pydefect, finite-size charge corrections, 16 runs: 2 to 4 s each on 4 vCPUs, summing to 42 s.", "Its runs, timed or not, include those on the perfect crystal, and the semilocal search for the defect's structures."]}}